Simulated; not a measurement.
{"formula": "CaPt2O6", "space_group": "P-31m", "property": "orbital make-up of the electronic states", "method": {"name": "r²SCAN, with Löwdin's projections of the states", "program": "our DFT code", "known_error": "In our tests on 61 crystals, our DFT code and VASP agreed within 0.05 eV on a centre and 1 point on a share nine times in ten, but another choice of orbitals often changes a share by 10 to 60% of itself, and typically moves a centre by 0.1 eV, or by 0.3 for an early metal's d and 0.7 for a metal's p."}, "notes": ["Our DFT code projects the states on free atoms' orbitals, made orthogonal by Löwdin's method, and our own script averages over energy, so counts and shares are approximate.", "A shell's centre is the mean energy of the middle 80% of its filled states, over all its element's atoms, and its marks are the means around their 10% and 90% points. Its count includes its share of the bonds, so a formally empty shell has one too.", "What a shell has below the lowest energy that is counted, as in the 2s bands of N, O and F, is left out, so its count can be short.", "Energies are from the Fermi level, and states are counted down to −12 eV. A shell may have gaps between its marks, so its centre is a mean and needn't be a level. Weight in a distant band can pull a mark far out, and the centre too.", "Densities of states are of both spins, and are converged to about 5%, except beside narrow peaks and in dips. Those at the Fermi level are averaged over about 0.1 eV, so beside a steep edge they take in its tail.", "The rest of the states lies in shells that aren't named, such as most elements' outer s, or in no orbital, as between the atoms. Most metals' empty p shells aren't projected on, so their neighbours' counts and shares take in part of that weight.", "The empty d shell of Ca is projected on for the shares, and not for the counts.", "The d shell of Ca is wide enough to take in part of the neighbours' states, so its weight at the Fermi level can be too high.", "These states are calculated without spin–orbit coupling, which would split Pt 5d.", "The remaining notes are on the crystal's structure and ground state.", "Without a U, r²SCAN can turn an insulating oxide or halide with moments into a metal.", "The magnetic orders were compared without spin–orbit coupling, which is strong on Pt, and can change which is lowest.", "r²SCAN can give a metal moments that are too large, or that the real one lacks, and can choose the wrong order."], "caution": "The crystal's structure or ground state is in some doubt; see the notes after the results.", "values": {"filled_shells": {"Pt 5d": {"electrons_per_atom": 7.3, "centre_eV": -4.6, "lower_mark_eV": -7.2, "upper_mark_eV": -0.7}, "O 2p": {"electrons_per_atom": 4.9, "centre_eV": -3.54, "lower_mark_eV": -6.9, "upper_mark_eV": -0.8}}, "states_at_the_fermi_level_per_eV_per_atom": 0.63, "mean_states_per_eV_per_atom_in_ranges_from_the_fermi_level": {"−1.5 to 0 eV": 0.64, "−0.3 to 0 eV": 0.42, "0 to 0.3 eV": 0.61, "0 to 1.5 eV": 0.15}, "shares_at_the_fermi_level_percent": {"O 2p": 58, "Pt 5d": 37, "Ca 3d": 2, "the rest": 4}, "states_at_the_fermi_level_per_eV_per_atom_of_its_element": {"Ca 3d": 0.087, "Pt 5d": 1.05, "O 2p": 0.55}}, "structure": {"cell": {"a": 5.222, "c": 4.921}, "sites": [["Ca", "1a", 0, 0, 0], ["Pt", "2d", "1/3", "2/3", 0.5], ["O", "6k", 0.3639, 0, 0.2847]], "relaxed_in": "r²SCAN", "starting_structure": "a calculated one from the Alexandria database"}, "ground_state": {"method": "r²SCAN", "program": "our DFT code", "energy_above_hull_meV_per_atom": 80, "magnetic_order": "ferromagnetic"}, "notes_on_the_results": {"notes": ["Within 1.5 eV of the Fermi level the density of states, per eV and atom and averaged over about 0.1 eV, is highest (1.25) at −0.60 eV. It stays above half of that from −0.83 to −0.38 eV. Within 1.5 eV of the Fermi level it is lowest (0.000) at +1.45 eV.", "The remaining notes are on the crystal's structure and ground state.", "The Pt ions lie on a symmetry axis and, by a rough count from the net moment, may have their d level partly filled. Uniform strains that split it led to no clearly lower state, but no run started from a Jahn–Teller distortion that alternates from ion to ion. So r²SCAN could have missed a gap that needs such a distortion, or an order of the orbitals or charges.", "Spin–orbit coupling takes the ground state's density of states at the Fermi level from 0.63 to 0.79 per eV per atom. So large a change may come from a sharp peak, and is then unreliable."]}, "run_times": {"this_property": ["Our DFT code, r²SCAN single point with density of states, 2 runs (9 atoms, 448 k-points, 3,150-point k-mesh for the density of states, spin-polarised): 24 to 27 s each on 16 vCPUs (AMD EPYC).", "Of these, the runs added for the analysis of the shells (methods run: r²SCAN) used 7.2 vCPU-minutes.", "Of these, the runs added for the analysis of the Fermi level (methods run: r²SCAN) used 6.4 vCPU-minutes.", "A calculation may also rest on runs that weren't added for it."]}}